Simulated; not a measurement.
{"formula": "Fr2LiMoI6", "space_group": "Fm-3m", "property": "relaxed structure and formation energy", "method": {"name": "r²SCAN+U+rVV10 (U = 2.7 eV on Mo)", "program": "our DFT code", "known_error": "On oxides and halides with a U in our tests, it missed measured formation enthalpies by 0.03 eV per atom and volumes by 2% on average."}, "notes": ["A learned potential took the relaxation's first steps, and DFT finished it. No distortion of lower symmetry was looked for, except any that an order of spins or orbitals brings, so the crystal may be unstable against one.", "The values with spin–orbit coupling rest on a further run, with no atom moved and the spins started along c. All the others leave it out. In our tests on six compounds, our DFT code and VASP differed by 0.01 eV per atom on average in the coupling's effect on the formation energy.", "The hull is built from a list of measured and predicted phases of these elements, in the same method. Most of those were relaxed by a learned potential and then loosely by DFT, which in a few left the potential's cell as it was.", "The energies of the metals with a U, and of O₂, F₂ and Cl₂, each have a shift that is fitted to measured formation enthalpies.", "Our list of phases has no other structure of this formula, so none was compared.", "Nearly all the compounds of Fr from which the hull is built are copies of like elements' compounds, so a missing competing phase is likelier than usual.", "Francium has no stable isotope, so this crystal is radioactive.", "Its gap is called direct or indirect in the zone of the magnetic cell, which is twice as large as the crystal's primitive cell and folds its bands.", "r²SCAN+U+rVV10 can choose the wrong magnetic order, or give one to a crystal that really has none."], "caution": "Some of these results are doubtful; see the notes after them.", "values": {"formation_energy_eV_per_atom": -1.173, "energy_above_hull_meV_per_atom": 22, "band_gap_eV": 1.83, "gap_is_direct": false, "least_direct_gap_eV": 1.86, "density_g_per_cm3": 5.52, "volume_Å3_per_atom": 39.39, "magnetic_order": "antiferromagnetic", "kind_of_order_is_decided_in_this_method": true, "net_moment_μB_per_formula_unit": 0.0, "formation_energy_with_spin_orbit_eV_per_atom": -1.158, "band_gap_with_spin_orbit_eV": 1.64, "dimensions_of_bonding": 3, "is_polar": false, "nearest_neighbours_Å": {"Mo–I": 2.84, "Li–I": 2.98, "Fr–I": 4.11}, "neighbours": {"Fr": "12 I at 4.11 Å [FrI₁₂ cuboctahedron]", "Li": "6 I at 2.98 Å [LiI₆ octahedron]", "Mo": "6 I at 2.84 Å [MoI₆ octahedron]", "I": "1 Mo at 2.84 Å, 1 Li at 2.98 Å and 4 Fr at 4.11 Å"}, "lowest_mixture_of_other_formulas": [{"formula": "Fr3Mo2I9", "space_group": "P6_3/mmc", "share_of_atoms": 0.7, "formation_energy_eV_per_atom": -1.067, "structure_is_by_analogy": true}, {"formula": "FrLi2I3", "space_group": "Cmcm", "share_of_atoms": 0.3, "formation_energy_eV_per_atom": -1.493, "structure_is_by_analogy": true}], "energy_above_that_mixture_meV_per_atom": 22}, "structure": {"cell": {"a": 11.637}, "sites": [["Fr", "8c", 0.25, 0.25, 0.25], ["Li", "4a", 0, 0, 0], ["Mo", "4b", 0.5, 0.5, 0.5], ["I", "24e", 0.256, 0, 0]], "relaxed_in": "r²SCAN+U+rVV10 (U = 2.7 eV on Mo)", "before_relaxation": {"source": "a guess, made by putting other elements into another crystal's structure, with its cell estimated from like compounds, by learned potentials and a fit to DFT's volumes", "space_group": "Fm-3m", "cell": {"a": 11.656}, "sites": [["Fr", "8c", 0.25, 0.25, 0.25], ["Li", "4a", 0, 0, 0], ["Mo", "4b", 0.5, 0.5, 0.5], ["I", "24e", 0.2572, 0, 0]]}}, "notes_on_the_results": {"notes": ["Through its 6 I, Li shares corners with 6 Mo. Through its 6 I, Mo shares corners with 6 Li. That count leaves out Fr.", "The formation energy is relative to bcc Fr (a calculated form, as the solid has never been made), bcc Li, Mo's fitted energy and solid I₂.", "The relaxed crystal is itself among the listed phases, one built by analogy with a form of Cs₂LiMoI₆.", "Occupations of the d shells' natural orbitals, out of 1 for each spin, with U = 2.7 eV on Mo: Mo, majority 0.99 × 3, 0.46 × 2 and minority 0.31 × 2, 0.09 × 3.", "Its band edges weren't searched for again with spin–orbit coupling, so its gap with that may be too wide.", "The gap in r²SCAN+U+rVV10 may be too narrow, but a U on Mo or W can also open a gap in a crystal that is really a metal."]}, "run_times": {"relaxation_and_ground_state": ["The learned potential PET-MAD, first guess at the structure, which DFT may not use (10 atoms): 16 s on 4 vCPUs (AMD EPYC).", "Our DFT code, r²SCAN+U+rVV10 single point, 6 runs: from 35 s (10 atoms, 3×3×3 k-mesh, spin-polarised, light settings) to 1.8 min (20 atoms, 16 k-points, spin-polarised, light settings) on 4 vCPUs (Intel Xeon), summing to 6.1 min.", "Our DFT code, r²SCAN+U+rVV10 relaxation (10 atoms, 3×3×3 k-mesh, spin-polarised, 6 steps): 2.6 min on 4 vCPUs (Intel Xeon).", "Our DFT code, r²SCAN+U+rVV10 relaxation, 3 runs (spin-polarised, 2 steps): from 38 s (10 atoms, 5×5×5 k-mesh) to 75 s (10 atoms, 128 k-points) on 16 vCPUs, summing to 3.0 min.", "Our DFT code, r²SCAN+U+rVV10 single point with band energies, 3 runs (20 atoms, spin-polarised): from 44 s (64 k-points, bands at 15 k-points) to 2.1 min (64 k-points, bands at 8 k-points) on 16 vCPUs, summing to 4.1 min.", "Our DFT code, r²SCAN+U+rVV10+SOC single point with band energies (20 atoms, 8 k-points, bands at 7 k-points): 8.7 min on 16 vCPUs (Intel Xeon).", "Together these used 4.8 vCPU-hours."]}}